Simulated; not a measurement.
{"formula": "SrPtP2", "space_group": "P2/m", "property": "band gap", "method": {"name": "HSE06, without phonons or spin–orbit coupling, but for the values that name the coupling", "program": "dft", "known_error": "In our tests HSE06 closed several narrow gaps, of up to 0.3 eV, and an optical one of 0.75 eV. A zero can also be false where the real crystal has a lower symmetry."}, "values": {"band_gap_eV": 0.0, "band_gap_with_spin_orbit_eV": 0.0}, "structure": {"cell": {"a": 4.572, "b": 3.893, "c": 4.917, "beta": 96.66}, "sites": [["Sr", "1a", 0, 0, 0], ["Pt", "1g", 0.5, 0, 0.5], ["P", "2n", 0.2315, 0.5, 0.6071]], "relaxed_in": "r²SCAN", "starting_structure": "a calculated one from the Alexandria database"}, "ground_state": {"method": "r²SCAN", "program": "dft", "energy_above_hull_meV_per_atom": 48, "band_gap_eV": 0.0, "band_gap_with_spin_orbit_eV": 0.0, "magnetic_order": "none"}, "notes_on_the_results": {"notes": ["When HSE06 is made self-consistent with spin–orbit coupling, there is still no gap."]}, "run_times": {"this_property": ["HSE06 single point with band energies (4 atoms, 192 k-points, bands at 5 k-points): 12 s on 16 vCPUs (AMD EPYC).", "r²SCAN+SOC single point with band energies (4 atoms, 336 k-points, with a search for the band edges over many further k-points): 8 s on 16 vCPUs (AMD EPYC).", "HSE06+SOC single point with band energies (4 atoms, 192 k-points, bands at 2 k-points): 54 s on 16 vCPUs (AMD EPYC).", "Together these used 20 vCPU-minutes."]}}